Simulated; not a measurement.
{"formula": "ScZr", "space_group": "C2/m", "property": "optical response and colour of a metal", "method": {"name": "r²SCAN", "program": "our DFT code", "known_error": "In our tests on 21 metals, its reflectance near 633 nm missed the measured one by 4 percentage points in the median, but by 19 to 28 in copper, TiN and AuAl₂, and in an earlier test by 38 in VN."}, "notes": ["The spectrum is that of independent particles, without local fields or spin–orbit coupling. The free electrons' damping isn't calculated, but taken as 0.1 eV. The transitions between bands are smeared by 0.1 eV, and their lifetimes, which would smooth peaks and dips, are left out.", "A reflectance is a flat surface's at normal incidence, and the colour is that of its mirror reflection in daylight. They and ε are means over polarisations. The film is free-standing and has that mean ε, and the sunlight is AM1.5G. The sphere is far smaller than the wavelength, and a value for a range is a mean over photon energy.", "The lowest plasmon is taken as the first energy at which ε₁ rises through zero with an ε₂ under 2, or under 5 if that zero is sharp. The strongest peak of energy loss can lie far higher."], "structure": {"cell": {"a": 11.628, "b": 3.27, "c": 5.721, "beta": 118.6}, "sites": [["Sc", "4i", 0.1245, 0, 0.4626], ["Zr", "4i", 0.376, 0, 0.0458]], "relaxed_in": "r²SCAN", "starting_structure": "a calculated one from the Open Quantum Materials Database"}, "values": {"unscreened_plasma_energy_of_free_electrons_eV": 3.09, "least_unscreened_plasma_energy_over_polarisations_eV": 2.7, "polarisation_of_plasmon_and_onset": "in the direction in which the crystal conducts best", "lowest_plasmon_eV": 6.61, "interband_onset_eV": null, "reflectance_percent": {"450 nm": 59, "550 nm": 58, "633 nm": 57, "650 nm": 56}, "permittivity_at_633_nm": {"ε1": 1.9, "ε2": 27}, "interband_ε2": {"0.5 eV": 47, "0.75 eV": 43, "1 eV": 36, "1.25 eV": 27, "1.5 eV": 24, "2 eV": 26, "3 eV": 14, "5 eV": 6.5}, "colour_CIELAB": {"L*": 81, "a*": 0, "b*": 0, "C*": 0}, "sunlight_absorbed_by_an_opaque_piece_percent": 42, "daylight_through_a_10_nm_film_percent": 19, "width_of_hyperbolic_range_eV": 0.0, "absorption_of_a_small_sphere_in_water_um2_per_um3": {"400 to 700 nm": 14, "700 to 1350 nm": 5.1}, "mean_interband_ε2_from_800_to_2500_nm": 35}, "ground_state": {"method": "r²SCAN", "program": "our DFT code", "energy_above_hull_meV_per_atom": 14, "magnetic_order": "none"}, "notes_on_the_results": {"notes": ["The free electrons' plasma energy is 3.09 eV (3.4 along b, 3.2 at 48° from a and 2.7 at 20° from c). The plasmon is given for light polarised in the direction in which the crystal conducts best. That polarisation's ε₁ first rises through zero at 0.84 eV, but with an ε₂ of 31 that is too damped to count as a plasmon. The lowest zero that is sharp, or has little loss, is the plasmon at 6.61 eV.", "Up to 8 eV, the mean ε₂ of the transitions between bands has a local peak of 5.9 at 7.4 eV. For light polarised in the direction in which the crystal conducts best, the ε₂ of the transitions between bands is already over 1 at 0.3 eV, the lowest energy that is looked at, so no onset is given. A clear window, in which it stays under 1 just above the plasmon, is looked for only where the plasmon lies under 5 eV.", "At 633 nm, by axis, ε is −4.7 + 29i at 18° from a, 3.7 + 25i at 10° from c and 6.9 + 26i along b. Depending on the polarisation, the reflectance runs from 54 to 62%, a contrast of 8 points.", "The absorption of a small sphere of it in water has no strong, clear peak between 0.5 and 5 eV, but rises to 81 μm² per μm³ by 5 eV. The sphere's plasmon needs ε₁ near −3.5 and a small ε₂.", "From 6.49 eV to 7.39 eV, ε₁ is negative for one polarisation and positive for another, and that is the widest of several such stretches. But to count as hyperbolic it has to be larger in size than ε₂ in both, and no such range is 0.05 eV wide. Within that stretch it comes nearest at 7.27 eV, where ε is −1.6 + 4.5i at 39° from a and 2.0 + 5.2i along b.", "The remaining notes are on the crystal's structure and ground state.", "An estimate puts this formula's other structure higher. It rests on a stored DFT result in VASP's r²SCAN, shifted by a fit to the scale of our DFT code's r²SCAN. Only the shift depends on a structure that a learned potential relaxed."]}, "run_times": {"this_property": ["Our DFT code, r²SCAN single point with independent-particle optics (4 atoms, 648 k-points, 324-point k-mesh for the optics, 72 bands, k·p interpolation between the k-points): 30 s on 4 vCPUs (AMD EPYC)."]}}